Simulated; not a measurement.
{"film": "silicon-rich hydrogenated amorphous silicon nitride (SiN:H) with 13% H", "gas": "HF", "bond": "Si–H", "reaction": "Si–H + HF → Si–F + H₂", "method": "Plane-wave PAW DFT in VASP 6.6.1, at Γ, in fixed periodic cells with one molecule and no spin. The learned potential PET-MAD, with D3(BJ), proposed paths from each bond's roomiest sides, chose the bonds that DFT repeats, and chose the optimiser's steps. r²SCAN+rVV10 converged every minimum and saddle on its own forces at 400 eV, and relaxed down both sides of each saddle. Vibrations, and the energies that an outcome or a doubt quotes, are also at those settings. The other energies are single points at those structures, at 600 eV and with harder PAW datasets for most non-metals, in r²SCAN+rVV10, r²SCAN, rev-vdW-DF2 and PBE0-D3(BJ), of which the last three may prefer other structures. The top and the products were also tried as a triplet and with opposed spins, in r²SCAN+rVV10.", "cells": "The film is modelled by 5 periodic cells, with no surface, which were chosen from 12 for a low energy and a wide gap. Each was built from chosen groups, with no dangling bond, by Wooten, Winer and Weaire's bond switching on our own rough springs, at a chosen 2.6 g/cm³, so its chemistry is assumed, and a deposited film has more defects. The learned potential PET-MAD-S 1.6 then relaxed each, with or without a brief anneal, and kept whichever of 50 or more local disturbances lowered it, and r²SCAN+rVV10 relaxed it to zero stress. This record uses 3 of them, with their atoms relaxed again in VASP.", "atoms_in_a_cell": {"Si": 52, "N": 56, "H": 16}, "check_against_measurements": "These reactions missed our check against the literature, which is thin, and covers only H₂O and H₂ at Si–O, Ge–O, Si–Si and Si–N. With zero-point energies, r²SCAN+rVV10's lowest energies of reaction were 0.5 to 1.6 eV under four measured enthalpies, in silica, a sodium silicate and amorphous silicon, with one sign right. That mean error of 1.1 eV, or 530% of their size, misses both our first mark of 35% and the looser 0.3 eV that replaced it. Looking afterwards, we found each measured value between our lowest and typical ones, so these quickly made cells' most strained bonds are probably weaker than those that such measurements see. Only two of three measured orders were right, as H₂ came out harder to free from silicon than from its nitride. Two barriers met their mark of 25% on average, which says little: H₂'s release from silicon was 36% too high, and SiO₂'s typical barrier for H₂O matched a value that a model only extrapolates from the growth of cracks.", "known_errors": "In 14 such reactions of small molecules, all four functionals put the top too low against CCSD(T), by 0.16 to 0.23 eV on average (12 to 18%). So their agreement doesn't bound the error, and a rate may be 10³ to 10⁴ times too high at 25 °C, though tunnelling would raise the true one. Their energies of reaction were 0.03 to 0.05 eV off (4 to 8%). At 26 bonds in films, none of them a sulphide or selenide, our second DFT code agreed in r²SCAN+rVV10 to about 0.01 eV (1 to 2%). So did a 2×2×2 mesh, but for In₂O₃ and silicon's Si–Si, where it was 0.05 to 0.08 eV higher (3 to 13%). The search can miss the molecule's lowest pose near a bond, which leaves a barrier too low. The rest is by the learned potential. In a cell twice as wide, tops moved by 0.05 eV on average (3%) and products by 0.08 eV (13%), mostly down. The choice of random bonds leaves a typical value unsure by about 0.2 eV (11% of a top, and 27% of an energy of reaction), and a lowest value depends on these cells' few most strained bonds. In eight cases of silicon's compounds with no metal, a search with twice the effort moved no lowest or median top or energy of reaction by over 0.07 eV (7% of their mean size).", "definitions": "The molecule H–Y splits across one of the film's bonds M–X, to give M–Y and X–H. Here M is Si, X is H, and Y is the molecule's F. Energies over the free gas include the strain of making room in a cell of fixed volume, which a surface would spare, and which can outweigh the bonds' own energies in a dense film or for a large molecule. The molecule reacts alone, inside the film. A second molecule, a surface, a charge or a radical can lower the barrier greatly. Other reactions, as where H goes to an atom that isn't bonded to M, weren't searched, and may be easier or end lower. These products too may lie lower once they have moved further apart. The top is the path's highest saddle, and the barrier counts from the lowest minimum found before it, which is usually the intact molecule near the bond or bound to M. Its way through the film to that minimum isn't included, and may be the slower step. The potential also proposed other forms of the molecule and of the products near the path's two ends, and the ways between those and the path weren't followed. The energy of reaction is that of the products' lowest form found, with the molecule that leaves taken to the gas. Where the film relaxed lower once the gas was taken away, energies count from that. Rates are for one bond, by harmonic transition-state theory, with no tunnelling or back reaction. Only the molecule, M, X and X's own H vibrate, none more softly than 60 cm⁻¹. A prefactor goes with the barrier as given, and so holds the zero-point term. The rate at 1 bar is the rate once there times the chance that a molecule is there, in equilibrium with an ideal gas, and free energies have each gas at 1 bar. The film needn't last at these temperatures.", "search": "The cells have 36 such bonds. The potential searched 24 at random, and 12 more whose tops or products were their cell's lowest in a quicker look at the rest. At the random ones it found a saddle at 22, no path at 1 and products that didn't last at 1. Those counts aren't DFT's. At each bond with a barrier the potential then tried eight more poses of the intact molecule, and any in which the film had moved far or settled was passed over. DFT relaxed the lowest if it looked likely to add at least 0.08 eV and a tenth to the barrier, beyond any lasting change of the film at the path's start. ", "summary_eV": {"the lowest top over the free gas": {"r²SCAN+rVV10": 0.48, "r²SCAN": 0.64, "rev-vdW-DF2": 0.54, "PBE0-D3(BJ)": 0.66}, "the barrier at the bond with the lowest top": {"r²SCAN+rVV10": 1.2, "r²SCAN": 1.22, "rev-vdW-DF2": 1.21, "PBE0-D3(BJ)": 1.31}, "the lowest energy of reaction": {"r²SCAN+rVV10": -1.63, "r²SCAN": -1.57, "rev-vdW-DF2": -1.49, "PBE0-D3(BJ)": -1.38}, "a typical top over the free gas": {"r²SCAN+rVV10": 1.16, "r²SCAN": 1.34, "rev-vdW-DF2": 1.19, "PBE0-D3(BJ)": 1.34, "note": "It's over 3 bonds."}, "a typical barrier": {"r²SCAN+rVV10": 1.67, "r²SCAN": 1.68, "rev-vdW-DF2": 1.62, "PBE0-D3(BJ)": 1.76, "note": "It's over 3 bonds."}, "a typical energy of reaction": {"r²SCAN+rVV10": -1.43, "r²SCAN": -1.37, "rev-vdW-DF2": -1.27, "PBE0-D3(BJ)": -1.21, "note": "It's over 3 bonds."}}, "methods_agree_on": {"the sign of the lowest energy of reaction": true, "the sign of a typical energy of reaction": true, "the order of the bonds' tops": true, "the order of their energies of reaction": true}, "bonds": [{"cell": 1, "atoms_M_and_X": [9, 118], "chosen_for": "low products", "outcome": "The path has one saddle. The barrier counts from another minimum of the molecule's, which lies 0.11 eV under the path's start.", "over_the_free_gas_and_the_bare_film_eV": {"before the top": {"r²SCAN+rVV10": -0.24, "r²SCAN": -0.06, "rev-vdW-DF2": -0.11, "PBE0-D3(BJ)": -0.15}, "top": {"r²SCAN+rVV10": 1.01, "r²SCAN": 1.2, "rev-vdW-DF2": 1.03, "PBE0-D3(BJ)": 1.23}, "products": {"r²SCAN+rVV10": -1.63, "r²SCAN": -1.57, "rev-vdW-DF2": -1.49, "PBE0-D3(BJ)": -1.38}}, "barrier_eV": {"r²SCAN+rVV10": 1.25, "r²SCAN": 1.26, "rev-vdW-DF2": 1.14, "PBE0-D3(BJ)": 1.38}, "r²SCAN+rVV10": {"zero-point_energies_to_add_eV": {"before the top": 0.07, "top": -0.03, "products": -0.14}, "top's_imaginary_wavenumber_with_the_rest_of_the_film_held_per_cm": 571, "bare_film": {"M's_neighbours_Å": "H 1.49, N 1.71, N 1.76, N 1.76", "X's_neighbours_Å": "Si 1.49", "distances_Å": {"M–X": 1.49}, "Bader_charges": {"M": 2.99, "X": -0.68}, "gap_at_Γ_eV": {"r²SCAN+rVV10": 2.51, "PBE0-D3(BJ)": 3.99}}, "before the top": {"distances_Å": {"M–X": 1.47, "M–Y": 3.2, "Y–H": 1.01, "X–H": 2.83}, "Bader_charges": {"M": 2.99, "X": -0.66, "Y": -0.8, "H": 0.69}, "Y's_neighbours_Å": "H 1.01", "gap_at_Γ_eV": {"r²SCAN+rVV10": 2.64, "PBE0-D3(BJ)": 4.11}}, "top": {"distances_Å": {"M–X": 1.78, "M–Y": 2.29, "Y–H": 1.38, "X–H": 0.85}, "Bader_charges": {"M": 3.04, "X": -0.35, "Y": -0.8, "H": 0.3}, "gap_at_Γ_eV": {"r²SCAN+rVV10": 2.52, "PBE0-D3(BJ)": 3.99}}, "products": {"distances_Å": {"M–Y": 1.62}, "Bader_charges": {"M": 3.14, "Y": -0.87}, "Y's_neighbours_Å": "Si 1.62", "gap_at_Γ_eV": {"r²SCAN+rVV10": 2.49, "PBE0-D3(BJ)": 3.98}}, "atoms_about_M_at_the_top_Å": "Si(M) 0.00 0.00 0.00; N 1.67 -0.08 -0.11; N -0.59 1.19 -1.09; N -0.57 -0.01 1.65; H(X) -0.69 -1.64 0.12; H(H) -0.53 -1.62 -0.71; F(Y) -0.10 -1.20 -1.95; Si -2.23 1.54 -0.75; Si 2.30 -0.24 -1.76; Si -2.28 0.43 1.88; Si -0.07 1.33 -2.75; N -2.95 -0.03 -1.00; N 1.63 1.05 -2.74; H 1.34 -2.03 -2.87; N 2.28 -1.70 -2.65; H -0.09 -3.91 0.24; N -0.68 0.43 -4.12; H 0.53 -3.49 -3.06; H 0.65 -1.69 -4.69", "rates": {"25 °C": {"log10_prefactor_per_s": 14.2, "log10_rate_once_there_per_s": -6.9, "log10_rate_at_1_bar_per_s": -10.8, "its_range_over_the_methods": [-14.5, -10.8], "free_energy_of_reaction_eV": -1.66}, "400 °C": {"log10_prefactor_per_s": 13.6, "log10_rate_once_there_per_s": 4.3, "log10_rate_at_1_bar_per_s": -1.6, "its_range_over_the_methods": [-3.2, -1.6], "free_energy_of_reaction_eV": -1.58}, "900 °C": {"log10_prefactor_per_s": 13.5, "log10_rate_once_there_per_s": 8.2, "log10_rate_at_1_bar_per_s": 1.7, "its_range_over_the_methods": [0.8, 1.7], "free_energy_of_reaction_eV": -1.5}}}}, {"cell": 2, "atoms_M_and_X": [24, 118], "chosen_for": "being typical", "outcome": "The path has one saddle.", "over_the_free_gas_and_the_bare_film_eV": {"before the top": {"r²SCAN+rVV10": -0.8, "r²SCAN": -0.62, "rev-vdW-DF2": -0.74, "PBE0-D3(BJ)": -0.69}, "top": {"r²SCAN+rVV10": 1.27, "r²SCAN": 1.44, "rev-vdW-DF2": 1.3, "PBE0-D3(BJ)": 1.4}, "products": {"r²SCAN+rVV10": -1.35, "r²SCAN": -1.3, "rev-vdW-DF2": -1.2, "PBE0-D3(BJ)": -1.11}}, "barrier_eV": {"r²SCAN+rVV10": 2.07, "r²SCAN": 2.06, "rev-vdW-DF2": 2.04, "PBE0-D3(BJ)": 2.09}, "r²SCAN+rVV10": {"zero-point_energies_to_add_eV": {"before the top": 0.06, "top": 0.0, "products": -0.14}, "top's_imaginary_wavenumber_with_the_rest_of_the_film_held_per_cm": 664, "bare_film": {"M's_neighbours_Å": "H 1.48, N 1.75, N 1.76, Si 2.25", "X's_neighbours_Å": "Si 1.48", "distances_Å": {"M–X": 1.48}, "Bader_charges": {"M": 1.9, "X": -0.66}, "gap_at_Γ_eV": {"r²SCAN+rVV10": 2.65, "PBE0-D3(BJ)": 4.09}}, "before the top": {"distances_Å": {"M–X": 1.48, "M–Y": 3.69, "Y–H": 0.99, "X–H": 2.65}, "Bader_charges": {"M": 1.85, "X": -0.65, "Y": -0.81, "H": 0.72}, "Y's_neighbours_Å": "H 0.99", "gap_at_Γ_eV": {"r²SCAN+rVV10": 2.63, "PBE0-D3(BJ)": 4.07}}, "top": {"distances_Å": {"M–X": 1.64, "M–Y": 2.11, "Y–H": 1.2, "X–H": 0.95}, "Bader_charges": {"M": 1.89, "X": -0.54, "Y": -0.77, "H": 0.46}, "gap_at_Γ_eV": {"r²SCAN+rVV10": 2.63, "PBE0-D3(BJ)": 4.07}}, "products": {"distances_Å": {"M–Y": 1.62}, "Bader_charges": {"M": 1.95, "Y": -0.88}, "Y's_neighbours_Å": "Si 1.62", "gap_at_Γ_eV": {"r²SCAN+rVV10": 2.7, "PBE0-D3(BJ)": 4.14}}, "atoms_about_M_at_the_top_Å": "Si(M) 0.00 0.00 0.00; H(X) 1.44 0.09 0.78; N 0.82 -0.89 -1.24; N -0.87 -0.67 1.38; H(H) 1.34 1.03 0.63; F(Y) 0.67 1.98 0.32; Si -2.07 0.53 -0.73; Si 0.51 -0.14 -2.80; Si -0.75 0.29 2.79; Si 2.46 -1.44 -0.73; Si -0.80 -2.37 1.56; N -2.42 -1.06 -1.39; N 0.98 0.19 3.00; H 3.30 1.35 0.40; H 3.36 -0.40 -1.27; N -1.35 3.78 0.80; Si 3.58 -1.55 1.51; H 1.63 3.71 1.07; Si 2.42 1.11 3.41; Si 3.99 0.79 1.60; N 2.28 4.01 1.80", "rates": {"25 °C": {"log10_prefactor_per_s": 13.6, "log10_rate_once_there_per_s": -21.3, "log10_rate_at_1_bar_per_s": -21.3, "its_range_over_the_methods": [-21.8, -20.9], "free_energy_of_reaction_eV": -1.38}, "400 °C": {"log10_prefactor_per_s": 13.1, "log10_rate_once_there_per_s": -2.4, "log10_rate_at_1_bar_per_s": -3.7, "its_range_over_the_methods": [-5.0, -3.7], "free_energy_of_reaction_eV": -1.29}, "900 °C": {"log10_prefactor_per_s": 13.0, "log10_rate_once_there_per_s": 4.1, "log10_rate_at_1_bar_per_s": 0.4, "its_range_over_the_methods": [-0.3, 0.4], "free_energy_of_reaction_eV": -1.21}}}}, {"cell": 2, "atoms_M_and_X": [43, 117], "chosen_for": "being typical", "outcome": "The path has one saddle. The barrier counts from another minimum of the molecule's, which lies 0.28 eV under the path's start. That minimum was found close by in another search, which may not be among these runs.", "over_the_free_gas_and_the_bare_film_eV": {"before the top": {"r²SCAN+rVV10": -0.1, "r²SCAN": 0.08, "rev-vdW-DF2": -0.01, "PBE0-D3(BJ)": 0.0}, "top": {"r²SCAN+rVV10": 1.05, "r²SCAN": 1.24, "rev-vdW-DF2": 1.1, "PBE0-D3(BJ)": 1.25}, "products": {"r²SCAN+rVV10": -1.41, "r²SCAN": -1.36, "rev-vdW-DF2": -1.23, "PBE0-D3(BJ)": -1.2}}, "barrier_eV": {"r²SCAN+rVV10": 1.15, "r²SCAN": 1.16, "rev-vdW-DF2": 1.1, "PBE0-D3(BJ)": 1.25}, "r²SCAN+rVV10": {"zero-point_energies_to_add_eV": {"before the top": 0.06, "top": -0.03, "products": -0.14}, "top's_imaginary_wavenumber_with_the_rest_of_the_film_held_per_cm": 750, "bare_film": {"M's_neighbours_Å": "H 1.47, N 1.71, N 1.72, N 1.72", "X's_neighbours_Å": "Si 1.47", "distances_Å": {"M–X": 1.47}, "Bader_charges": {"M": 3.01, "X": -0.67}, "gap_at_Γ_eV": {"r²SCAN+rVV10": 2.65, "PBE0-D3(BJ)": 4.09}}, "before the top": {"distances_Å": {"M–X": 1.46, "M–Y": 3.08, "Y–H": 1.02, "X–H": 3.0}, "Bader_charges": {"M": 3.01, "X": -0.65, "Y": -0.81, "H": 0.68}, "Y's_neighbours_Å": "H 1.02", "gap_at_Γ_eV": {"r²SCAN+rVV10": 2.64, "PBE0-D3(BJ)": 4.08}}, "top": {"distances_Å": {"M–X": 1.65, "M–Y": 2.07, "Y–H": 1.18, "X–H": 0.99}, "Bader_charges": {"M": 3.08, "X": -0.53, "Y": -0.79, "H": 0.49}, "gap_at_Γ_eV": {"r²SCAN+rVV10": 2.64, "PBE0-D3(BJ)": 4.08}}, "products": {"distances_Å": {"M–Y": 1.59}, "Bader_charges": {"M": 3.17, "Y": -0.87}, "Y's_neighbours_Å": "Si 1.59", "gap_at_Γ_eV": {"r²SCAN+rVV10": 2.65, "PBE0-D3(BJ)": 4.09}}, "atoms_about_M_at_the_top_Å": "Si(M) 0.00 0.00 0.00; H(X) 0.54 -0.36 -1.52; N -0.23 -1.54 0.68; N -0.89 1.21 0.82; N 1.56 0.64 0.30; H(H) -0.41 -0.27 -1.76; F(Y) -1.52 -0.08 -1.40; Si 2.01 2.11 -0.43; Si 1.21 -2.58 0.87; Si -2.61 1.08 0.98; Si -1.81 -1.88 1.47; Si -0.15 2.65 1.39; N -2.98 -0.66 0.74; H -0.37 0.49 -3.37; N 1.79 1.99 -2.15; N 2.37 -2.18 -2.93; H -2.12 -2.57 -2.91; N -4.22 -1.14 -2.08", "rates": {"25 °C": {"log10_prefactor_per_s": 14.0, "log10_rate_once_there_per_s": -5.5, "log10_rate_at_1_bar_per_s": -11.5, "its_range_over_the_methods": [-14.9, -11.5], "free_energy_of_reaction_eV": -1.44}, "400 °C": {"log10_prefactor_per_s": 13.4, "log10_rate_once_there_per_s": 4.8, "log10_rate_at_1_bar_per_s": -2.0, "its_range_over_the_methods": [-3.5, -2.0], "free_energy_of_reaction_eV": -1.37}, "900 °C": {"log10_prefactor_per_s": 13.3, "log10_rate_once_there_per_s": 8.3, "log10_rate_at_1_bar_per_s": 1.3, "its_range_over_the_methods": [0.5, 1.3], "free_energy_of_reaction_eV": -1.29}}}}, {"cell": 3, "atoms_M_and_X": [16, 113], "chosen_for": "a low top", "outcome": "The path has 2 saddles. On the way H rests on another atom than X.", "over_the_free_gas_and_the_bare_film_eV": {"before the top": {"r²SCAN+rVV10": 0.85, "r²SCAN": 1.04, "rev-vdW-DF2": 0.93, "PBE0-D3(BJ)": 0.96}, "top": {"r²SCAN+rVV10": 0.93, "r²SCAN": 1.13, "rev-vdW-DF2": 0.98, "PBE0-D3(BJ)": 1.06}, "products": {"r²SCAN+rVV10": -1.45, "r²SCAN": -1.39, "rev-vdW-DF2": -1.28, "PBE0-D3(BJ)": -1.21}}, "barrier_eV": {"r²SCAN+rVV10": 0.08, "r²SCAN": 0.09, "rev-vdW-DF2": 0.05, "PBE0-D3(BJ)": 0.1}, "r²SCAN+rVV10": {"zero-point_energies_to_add_eV": {"before the top": 0.08, "top": 0.05, "products": -0.14}, "top's_imaginary_wavenumber_with_the_rest_of_the_film_held_per_cm": 24, "each_step's_start,_saddle_and_end_over_the_path's_start,_at_the_search's_settings,_eV": [[0.0, 0.07, -1.58], [-1.58, -0.48, -1.41]], "bare_film": {"M's_neighbours_Å": "H 1.47, N 1.72, N 1.73, N 1.74", "X's_neighbours_Å": "Si 1.47", "distances_Å": {"M–X": 1.47}, "Bader_charges": {"M": 2.99, "X": -0.66}, "gap_at_Γ_eV": {"r²SCAN+rVV10": 2.65, "PBE0-D3(BJ)": 4.08}}, "before the top": {"distances_Å": {"M–X": 1.44, "M–Y": 3.1, "Y–H": 1.02, "X–H": 1.76}, "Bader_charges": {"M": 2.99, "X": -0.64, "Y": -0.81, "H": 0.67}, "Y's_neighbours_Å": "H 1.02", "gap_at_Γ_eV": {"r²SCAN+rVV10": 2.68, "PBE0-D3(BJ)": 4.1}}, "top": {"distances_Å": {"M–X": 1.47, "M–Y": 2.39, "Y–H": 1.04, "X–H": 1.93}, "Bader_charges": {"M": 2.99, "X": -0.64, "Y": -0.8, "H": 0.66}, "gap_at_Γ_eV": {"r²SCAN+rVV10": 2.69, "PBE0-D3(BJ)": 4.12}}, "products": {"distances_Å": {"M–Y": 1.59}, "Bader_charges": {"M": 3.16, "Y": -0.87}, "Y's_neighbours_Å": "Si 1.59", "gap_at_Γ_eV": {"r²SCAN+rVV10": 2.66, "PBE0-D3(BJ)": 4.08}}, "atoms_about_M_at_the_top_Å": "Si(M) 0.00 0.00 0.00; H(X) -0.28 -1.04 1.00; N -1.44 -0.28 -0.88; N 0.22 1.71 0.24; N 1.26 -0.31 -1.17; F(Y) 1.45 -0.38 1.87; H(H) 1.61 -1.27 1.35; Si -1.21 2.59 0.21; Si -1.80 1.03 -2.03; Si 1.14 0.74 -2.59; Si 1.95 -1.90 -1.11; Si -1.84 -1.95 -1.36; N 2.04 -2.39 0.57; H -1.03 -0.59 3.46; H 0.41 0.47 3.74; Si 1.12 -3.78 1.36; N 2.79 1.61 2.78; N -1.58 -3.04 2.63; Si 3.71 -2.13 1.26; N 4.10 -0.56 1.73; Si 3.56 0.12 3.25; N 2.58 -0.84 4.34; N 3.43 -2.91 2.78", "rates": {"25 °C": {"log10_prefactor_per_s": 13.0, "log10_rate_once_there_per_s": 11.7, "log10_rate_at_1_bar_per_s": -11.1, "its_range_over_the_methods": [-14.4, -11.1], "free_energy_of_reaction_eV": -1.48}, "400 °C": {"log10_prefactor_per_s": 12.8, "log10_rate_once_there_per_s": 12.3, "log10_rate_at_1_bar_per_s": -2.2, "its_range_over_the_methods": [-3.7, -2.2], "free_energy_of_reaction_eV": -1.4}, "900 °C": {"log10_prefactor_per_s": 12.8, "log10_rate_once_there_per_s": 12.5, "log10_rate_at_1_bar_per_s": 0.9, "its_range_over_the_methods": [0.1, 0.9], "free_energy_of_reaction_eV": -1.31}}}}, {"cell": 3, "atoms_M_and_X": [18, 118], "chosen_for": "being typical", "outcome": "The path has one saddle. The barrier counts from another minimum of the molecule's, which lies 0.83 eV under the path's start. That minimum was found close by in another search, which may not be among these runs.", "over_the_free_gas_and_the_bare_film_eV": {"before the top": {"r²SCAN+rVV10": -0.62, "r²SCAN": -0.47, "rev-vdW-DF2": -0.54, "PBE0-D3(BJ)": -0.56}, "top": {"r²SCAN+rVV10": 1.16, "r²SCAN": 1.34, "rev-vdW-DF2": 1.18, "PBE0-D3(BJ)": 1.37}, "products": {"r²SCAN+rVV10": -1.52, "r²SCAN": -1.47, "rev-vdW-DF2": -1.37, "PBE0-D3(BJ)": -1.31}}, "barrier_eV": {"r²SCAN+rVV10": 1.78, "r²SCAN": 1.81, "rev-vdW-DF2": 1.72, "PBE0-D3(BJ)": 1.92}, "r²SCAN+rVV10": {"zero-point_energies_to_add_eV": {"before the top": 0.07, "top": -0.04, "products": -0.14}, "top's_imaginary_wavenumber_with_the_rest_of_the_film_held_per_cm": 719, "bare_film": {"M's_neighbours_Å": "H 1.48, N 1.74, N 1.75, N 1.75", "X's_neighbours_Å": "Si 1.48", "distances_Å": {"M–X": 1.48}, "Bader_charges": {"M": 2.98, "X": -0.66}, "gap_at_Γ_eV": {"r²SCAN+rVV10": 2.65, "PBE0-D3(BJ)": 4.08}}, "before the top": {"distances_Å": {"M–X": 1.48, "M–Y": 3.83, "Y–H": 0.97, "X–H": 3.11}, "Bader_charges": {"M": 2.98, "X": -0.65, "Y": -0.82, "H": 0.74}, "Y's_neighbours_Å": "H 0.97", "gap_at_Γ_eV": {"r²SCAN+rVV10": 2.63, "PBE0-D3(BJ)": 4.05}}, "top": {"distances_Å": {"M–X": 1.67, "M–Y": 2.11, "Y–H": 1.14, "X–H": 1.01}, "Bader_charges": {"M": 3.04, "X": -0.54, "Y": -0.78, "H": 0.51}, "gap_at_Γ_eV": {"r²SCAN+rVV10": 2.65, "PBE0-D3(BJ)": 4.07}}, "products": {"distances_Å": {"M–Y": 1.6}, "Bader_charges": {"M": 3.15, "Y": -0.86}, "Y's_neighbours_Å": "Si 1.60", "gap_at_Γ_eV": {"r²SCAN+rVV10": 2.65, "PBE0-D3(BJ)": 4.08}}, "atoms_about_M_at_the_top_Å": "Si(M) 0.00 0.00 0.00; H(X) -1.14 1.00 0.70; N 1.44 0.88 0.32; N -0.36 -1.15 1.26; N 0.43 -0.96 -1.41; H(H) -1.35 1.27 -0.25; F(Y) -1.14 1.14 -1.37; H -1.84 -2.14 -0.47; Si 1.27 -2.42 -0.93; Si -1.13 -2.58 0.72; Si 2.03 1.90 -0.98; Si 1.86 1.15 2.03; Si 0.88 -0.17 -2.97; H -2.96 -0.70 -1.03; N 1.32 1.49 -2.57; H -1.57 1.30 3.42; H -2.59 3.87 -0.49; N -3.32 1.65 -3.31", "rates": {"25 °C": {"log10_prefactor_per_s": 13.9, "log10_rate_once_there_per_s": -16.2, "log10_rate_at_1_bar_per_s": -16.2, "its_range_over_the_methods": [-18.6, -15.2], "free_energy_of_reaction_eV": -1.55}, "400 °C": {"log10_prefactor_per_s": 13.0, "log10_rate_once_there_per_s": -0.3, "log10_rate_at_1_bar_per_s": -2.7, "its_range_over_the_methods": [-4.2, -2.7], "free_energy_of_reaction_eV": -1.47}, "900 °C": {"log10_prefactor_per_s": 12.8, "log10_rate_once_there_per_s": 5.1, "log10_rate_at_1_bar_per_s": 1.0, "its_range_over_the_methods": [0.1, 1.0], "free_energy_of_reaction_eV": -1.39}}}}, {"cell": 3, "atoms_M_and_X": [47, 109], "chosen_for": "a low top", "outcome": "The path has one saddle. The barrier counts from another minimum of the molecule's, which lies 0.29 eV under the path's start. That minimum was found close by in another search, which may not be among these runs.", "over_the_free_gas_and_the_bare_film_eV": {"before the top": {"r²SCAN+rVV10": -0.73, "r²SCAN": -0.58, "rev-vdW-DF2": -0.67, "PBE0-D3(BJ)": -0.65}, "top": {"r²SCAN+rVV10": 0.48, "r²SCAN": 0.64, "rev-vdW-DF2": 0.54, "PBE0-D3(BJ)": 0.66}, "products": {"r²SCAN+rVV10": -1.52, "r²SCAN": -1.47, "rev-vdW-DF2": -1.4, "PBE0-D3(BJ)": -1.31}}, "barrier_eV": {"r²SCAN+rVV10": 1.2, "r²SCAN": 1.22, "rev-vdW-DF2": 1.21, "PBE0-D3(BJ)": 1.31}, "r²SCAN+rVV10": {"zero-point_energies_to_add_eV": {"before the top": 0.06, "top": -0.02, "products": -0.13}, "top's_imaginary_wavenumber_with_the_rest_of_the_film_held_per_cm": 734, "bare_film": {"M's_neighbours_Å": "H 1.49, N 1.76, N 1.81, Si 2.30", "X's_neighbours_Å": "Si 1.49", "distances_Å": {"M–X": 1.49}, "Bader_charges": {"M": 2.19, "X": -0.65}, "gap_at_Γ_eV": {"r²SCAN+rVV10": 2.65, "PBE0-D3(BJ)": 4.08}}, "before the top": {"distances_Å": {"M–X": 1.49, "M–Y": 5.21, "Y–H": 0.98, "X–H": 5.3}, "Bader_charges": {"M": 2.27, "X": -0.65, "Y": -0.82, "H": 0.72}, "Y's_neighbours_Å": "H 0.98", "gap_at_Γ_eV": {"r²SCAN+rVV10": 2.65, "PBE0-D3(BJ)": 4.07}}, "top": {"distances_Å": {"M–X": 1.69, "M–Y": 2.13, "Y–H": 1.22, "X–H": 0.96}, "Bader_charges": {"M": 2.32, "X": -0.47, "Y": -0.78, "H": 0.43}, "gap_at_Γ_eV": {"r²SCAN+rVV10": 2.66, "PBE0-D3(BJ)": 4.09}}, "products": {"distances_Å": {"M–Y": 1.62}, "Bader_charges": {"M": 2.35, "Y": -0.86}, "Y's_neighbours_Å": "Si 1.62", "gap_at_Γ_eV": {"r²SCAN+rVV10": 2.65, "PBE0-D3(BJ)": 4.07}}, "atoms_about_M_at_the_top_Å": "Si(M) 0.00 0.00 0.00; H(X) 0.11 -1.68 -0.12; N 1.05 0.48 1.30; N -1.54 0.49 -0.72; H(H) -0.51 -1.65 0.61; F(Y) -1.17 -1.04 1.44; Si 1.16 -0.18 -2.00; Si -1.84 -0.39 -2.20; N -0.24 -0.94 -2.75; N 2.25 -1.46 -1.72; H -0.73 0.24 3.23; H -2.51 -2.61 2.49; N -3.46 -2.66 2.13", "rates": {"25 °C": {"log10_prefactor_per_s": 13.5, "log10_rate_once_there_per_s": -6.9, "log10_rate_at_1_bar_per_s": -6.9, "its_range_over_the_methods": [-8.7, -6.9], "free_energy_of_reaction_eV": -1.55}, "400 °C": {"log10_prefactor_per_s": 12.8, "log10_rate_once_there_per_s": 3.7, "log10_rate_at_1_bar_per_s": 2.2, "its_range_over_the_methods": [0.9, 2.2], "free_energy_of_reaction_eV": -1.47}, "900 °C": {"log10_prefactor_per_s": 12.6, "log10_rate_once_there_per_s": 7.4, "log10_rate_at_1_bar_per_s": 3.8, "its_range_over_the_methods": [3.0, 3.8], "free_energy_of_reaction_eV": -1.39}}}}], "run_times": ["r²SCAN+rVV10 relaxation of the film alone, in VASP, 3 runs (124 atoms): 217 to 286 s each on 16 vCPUs (AMD EPYC, Intel Xeon).", "a search for the reaction's paths with the learned potential PET-MAD and D3(BJ), 3 runs (126 atoms): 6,583 to 6,796 s each on 8 vCPUs (AMD EPYC).", "r²SCAN+rVV10 search for the saddle and its two sides, in VASP, with the learned potential PET-MAD choosing the steps, 6 runs (126 atoms): 1,337 to 2,497 s each on 16 vCPUs (AMD EPYC, Intel Xeon).", "r²SCAN+rVV10 relaxation of the products, in VASP, with the learned potential PET-MAD choosing the steps, 12 runs (124 atoms): 182 to 1,039 s each on 16 vCPUs (AMD EPYC, Intel Xeon).", "r²SCAN+rVV10 relaxation of the film once the gas is taken out, in VASP, with the learned potential PET-MAD choosing the steps, 6 runs (124 atoms): 238 to 313 s each on 16 vCPUs (AMD EPYC, Intel Xeon).", "a search for the molecule's other poses with the learned potential PET-MAD and D3(BJ), 6 runs (126 atoms): 91 to 134 s each on 4 vCPUs (AMD EPYC, Intel Xeon).", "single points in r²SCAN+rVV10, then rev-vdW-DF2, then r²SCAN, then PBE0-D3(BJ), in VASP, 23 runs (2 to 126 atoms): 162 to 1,630 s each on 16 vCPUs (AMD EPYC, Intel Xeon).", "r²SCAN+rVV10 vibrations of the reacting atoms, by finite differences, in VASP, 24 runs (124 to 126 atoms): 323 to 1,742 s each on 16 vCPUs (AMD EPYC, Intel Xeon).", "r²SCAN+rVV10 single points with no spin, opposed spins and as a triplet, in VASP, 12 runs (124 to 126 atoms): 403 to 688 s each on 16 vCPUs (AMD EPYC, Intel Xeon).", "r²SCAN+rVV10 relaxation and vibrations of the free gas, in VASP, 2 runs (2 atoms): 198 to 341 s each on 16 vCPUs (AMD EPYC, Intel Xeon)."]}